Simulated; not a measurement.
{"formula": "TlCoIrCl6", "space_group": "C2", "property": "orbital make-up of the electronic states", "method": {"name": "r²SCAN+U+rVV10 (U = 2.3 eV on Co), with Löwdin's projections of the states", "program": "our DFT code", "known_error": "In our tests on eleven compounds of Cr to Ni, VASP's U, which acts on other orbitals than our DFT code's, gave the d states 1 to 9 points more of the valence edge, in one made the lowest empty state another band's, and moved the d states' centre up by up to 0.4 eV and the anion's p down by up to 0.6 in the five where those were compared, while another choice of orbitals often changes a share by 10 to 60% of itself."}, "notes": ["Our DFT code projects the states on free atoms' orbitals, made orthogonal by Löwdin's method, and our own script averages over energy, so counts and shares are approximate.", "A shell's centre is the mean energy of the middle 80% of its filled states, over all its element's atoms, and its marks are the means around their 10% and 90% points. Its count includes its share of the bonds, so a formally empty shell has one too.", "Energies are from the valence-band top, and states are counted down to −12 eV, or −17 for Tl 6s, Tl 6p and Cl 3p. A shell may have gaps between its marks, so its centre is a mean and needn't be a level. Weight in a distant band can pull a mark far out, and the centre too.", "The U lowers the filled states of the shell that it acts on and raises the empty ones, so these figures depend on its size.", "The shares of the highest filled and the lowest empty state are means over any states that are degenerate with them. Those within 0.3 eV can differ, since a flatter band nearby can outweigh that state.", "The rest of the states lies in shells that aren't named, such as most elements' outer s, or in no orbital, as between the atoms. Most metals' empty p shells aren't projected on, so their neighbours' counts and shares take in part of that weight.", "These states are calculated without spin–orbit coupling, which would split Ir 5d and Tl 6p.", "The remaining notes are on the crystal's structure and ground state.", "The crystal's structure is within 0.1 Å of space group P312.", "In our tests on five chlorides and bromides, the gap in r²SCAN with a U was up to 1.5 eV too narrow.", "With spin–orbit coupling a gap in r²SCAN+U+rVV10 is usually too narrow, so it needn't be nearer the real one than the gap without.", "r²SCAN+U+rVV10 can choose the wrong magnetic order, or give one to a crystal that really has none.", "With a U, an order of the d orbitals can distort a crystal far more than it really does."], "caution": "The crystal's structure or ground state is in some doubt; see the notes after the results.", "structure": {"cell": {"a": 6.168, "b": 10.753, "c": 7.103, "beta": 90.06}, "sites": [["Tl", "2a", 0, 0, 0], ["Co", "2b", 0, 0.6669, 0.5], ["Ir", "2b", 0, 0.3337, 0.5], ["Cl", "4c", 0.1347, 0.4944, 0.6912], ["Cl", "4c", 0.1708, 0.1837, 0.6904], ["Cl", "4c", 0.1879, 0.8227, 0.689]], "relaxed_in": "r²SCAN+U+rVV10 (U = 2.3 eV on Co)", "starting_structure": "a calculated one from the Alexandria database"}, "values": {"filled_shells": {"Tl 6s": {"electrons_per_atom": 2.0, "centre_eV": -3.78, "lower_mark_eV": -6.0, "upper_mark_eV": -1.3}, "Tl 6p": {"electrons_per_atom": 0.7, "centre_eV": null, "lower_mark_eV": null, "upper_mark_eV": -1.0}, "Co 3d": {"electrons_per_atom": 7.2, "centre_eV": -3.85, "lower_mark_eV": -5.8, "upper_mark_eV": -1.5}, "Ir 5d": {"electrons_per_atom": 7.4, "centre_eV": -2.23, "lower_mark_eV": -5.4, "upper_mark_eV": -0.2}, "Cl 3p": {"electrons_per_atom": 5.4, "centre_eV": -3.34, "lower_mark_eV": -5.5, "upper_mark_eV": -1.3}}, "shares_within_0.3_eV_of_the_valence_band_top_percent": {"Ir 5d": 59, "Cl 3p": 36, "Tl 6s": 2, "Co 3d": 1, "Tl 6p": 1, "the rest": 1}, "shares_within_0.3_eV_of_the_conduction_band_bottom_percent": {"Co 3d": 45, "Ir 5d": 25, "Cl 3p": 17, "Tl 6p": 7, "the rest": 5}, "shares_of_the_highest_filled_state_percent": {"Ir 5d": 54, "Cl 3p": 37, "Tl 6s": 5, "Co 3d": 2, "the rest": 1}, "shares_of_the_lowest_empty_state_percent": {"Co 3d": 70, "Ir 5d": 13, "Cl 3p": 10, "Tl 6p": 3, "the rest": 4}}, "ground_state": {"method": "r²SCAN+U+rVV10", "program": "our DFT code", "energy_above_hull_meV_per_atom": 38, "magnetic_order": "antiferromagnetic", "kind_of_order_is_decided_in_this_method": false}, "notes_on_the_results": {"notes": ["Part of Tl 6p lies far down, among the s bands, which pull its lower mark down to −15.8 eV, and can pull its centre too, which comes out at −6.28 eV, so neither is given as a value.", "The remaining notes are on the crystal's structure and ground state.", "The crystal's relaxation began in space group P312 with 9 atoms in the primitive cell, and didn't keep that symmetry.", "The magnetic order is undecided, since the lowest states are too close to rank with confidence.", "The electrons with a U may settle in several states, and this is the lowest that a search found in this cell."]}, "run_times": {"this_property": ["Our DFT code, r²SCAN+U+rVV10 single point with density of states (18 atoms, 45 k-points, 539-point k-mesh for the density of states, spin-polarised): 9.7 min on 16 vCPUs (Intel Xeon)."]}}